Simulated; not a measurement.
{"formula": "K2Mg5Sn3", "space_group": "I4/mmm", "property": "Mössbauer parameters", "of": {"nucleus": "119Sn"}, "method": {"name": "r²SCAN", "program": "dft", "known_error": "In our tests its isomer shifts missed 27 measured ones by 0.12 mm/s on average, and its splittings were typically a quarter off, and too large for tin(II)."}, "notes": ["The parameters are for atoms at rest. Velocities are for the γ ray of 23.87 keV. The splitting has the sign of eQVzz, for the excited level's tabulated quadrupole moment Q of −132 mb (Stone, IAEA, INDC(NDS)-0833, 2021). A site's number counts its element's sites in the structure's order.", "The isomer shift is against CaSnO₃ or SnO₂, from the density at the nucleus by a straight line that is fitted to the measured shifts of 27 sites. How well it ranks similar crystals hasn't been tested.", "Spin–orbit coupling is left out, which can move the gradients at and beside Sn. In our tests it moved some heavy elements' by next to nothing, and Bi's in Bi₂Se₃ by over half."], "structure": {"cell": {"a": 4.965, "c": 23.402}, "sites": [["K", "4e", 0, 0, 0.3012], ["Mg", "2a", 0, 0, 0], ["Mg", "8g", 0, 0.5, 0.0798], ["Sn", "2b", 0, 0, 0.5], ["Sn", "4e", 0, 0, 0.1411]], "relaxed_in": "r²SCAN", "starting_structure": "a calculated one from the Materials Project"}, "values": {"sites": {"Sn1": {"isomer_shift_mm_per_s": 1.97, "quadrupole_splitting_mm_per_s": 1.07, "Vzz_1e21_V_per_m2": -12.9, "asymmetry": 0, "Vzz_axis": "along c"}, "Sn2": {"isomer_shift_mm_per_s": 1.99, "quadrupole_splitting_mm_per_s": -0.93, "Vzz_1e21_V_per_m2": 11.3, "asymmetry": 0, "Vzz_axis": "along c"}}, "mean_isomer_shift_mm_per_s": 1.98}, "ground_state": {"method": "r²SCAN", "program": "dft", "energy_above_hull_meV_per_atom": 0, "magnetic_order": "none"}, "notes_on_the_results": {"notes": ["By Löwdin's projections, Sn1's valence shell holds 1.77 s and 4.40 p electrons, of which the p orbital along the axis of Vzz holds 1.56 electrons, and the two across it 1.42 each on average; Sn2's valence shell holds 1.72 s and 4.24 p electrons, of which the p orbital along the axis of Vzz holds 1.34 electrons, and the two across it 1.45 each on average. These counts move charge from anions to cations, so they compare only between sites with like neighbours, and to about 0.03 electron. In our tests an imbalance of under 0.2 electron followed the gradient poorly. In a few test crystals an s electron was worth about +3.6 mm/s of shift, and a p electron −0.4."]}, "run_times": {"this_property": ["r²SCAN single point with electric field gradients, 2 runs (10 atoms): 7 s (675 k-points) and 15 s (1,600 k-points) on 16 vCPUs (AMD EPYC).", "r²SCAN single point (10 atoms, 392 k-points): 23 s on 4 vCPUs (AMD EPYC).", "Together these used 7.4 vCPU-minutes."]}}